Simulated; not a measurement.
{"formula": "Ba3InBi3", "space_group": "P6_3/m", "property": "orbital make-up of the electronic states", "method": {"name": "r²SCAN+rVV10, with Löwdin's projections of the states", "program": "our DFT code", "known_error": "In our tests on 61 crystals, our DFT code and VASP agreed within 0.05 eV on a centre and 1 point on a share nine times in ten, but another choice of orbitals often changes a share by 10 to 60% of itself, and typically moves a centre by 0.1 eV, or by 0.3 for an early metal's d and 0.7 for a metal's p."}, "notes": ["Our DFT code projects the states on free atoms' orbitals, made orthogonal by Löwdin's method, and our own script averages over energy, so counts and shares are approximate.", "A shell's centre is the mean energy of the middle 80% of its filled states, over all its element's atoms, and its marks are the means around their 10% and 90% points. Its count includes its share of the bonds, so a formally empty shell has one too.", "Energies are from the valence-band top, and states are counted down to −17 eV. A shell may have gaps between its marks, so its centre is a mean and needn't be a level. Weight in a distant band can pull a mark far out, and the centre too.", "The shares of the highest filled and the lowest empty state are means over any states that are degenerate with them. Those within 0.3 eV can differ, since a flatter band nearby can outweigh that state.", "The rest of the states lies in shells that aren't named, such as most elements' outer s, or in no orbital, as between the atoms. At the lowest empty state it is so large that the named shells are a poor description. Most metals' empty p shells aren't projected on, so their neighbours' counts and shares take in part of that weight.", "The empty d shell of Ba is projected on for the shares, and not for the counts.", "The d shell of Ba is wide enough to take in part of the neighbours' states, so its weight in the filled states can be too high.", "These states are calculated without spin–orbit coupling, which would split Ba 5p, Bi 6p and In 5p.", "The remaining notes are on the crystal's structure and ground state.", "Without spin–orbit coupling, the gap in r²SCAN+rVV10 of a compound of Pb, Bi or Po can be far wider than the real one, as it is in PbTe and Bi₂Te₃.", "With spin–orbit coupling a gap in r²SCAN+rVV10 is usually too narrow, so it needn't be nearer the real one than the gap without."], "caution": "The crystal's structure or ground state is in some doubt; see the notes after the results.", "values": {"filled_shells": {"Ba 5p": {"electrons_per_atom": 6.0, "centre_eV": -13.61, "lower_mark_eV": -13.8, "upper_mark_eV": -13.4}, "In 5s": {"electrons_per_atom": 1.2, "centre_eV": -5.28, "lower_mark_eV": -9.8, "upper_mark_eV": -4.8}, "In 5p": {"electrons_per_atom": 2.0, "centre_eV": null, "lower_mark_eV": null, "upper_mark_eV": -1.1}, "Bi 6s": {"electrons_per_atom": 1.8, "centre_eV": -9.9, "lower_mark_eV": -10.7, "upper_mark_eV": -8.5}, "Bi 6p": {"electrons_per_atom": 4.5, "centre_eV": -1.15, "lower_mark_eV": -3.1, "upper_mark_eV": -0.5}}, "shares_within_0.3_eV_of_the_valence_band_top_percent": {"Bi 6p": 80, "Ba 5d": 15, "In 5p": 2, "the rest": 3}, "shares_within_0.3_eV_of_the_conduction_band_bottom_percent": {"Ba 5d": 43, "In 5p": 33, "Bi 6p": 15, "In 5s": 1, "Bi 6s": 1, "the rest": 7}, "shares_of_the_highest_filled_state_percent": {"Bi 6p": 86, "Ba 5d": 9, "In 5p": 2, "the rest": 3}, "shares_of_the_lowest_empty_state_percent": {"Bi 6p": 18, "Bi 6s": 15, "Ba 5d": 14, "In 5s": 4, "the rest": 49}}, "structure": {"cell": {"a": 10.226, "c": 7.217}, "sites": [["Ba", "6h", 0.3636, 0.062, 0.25], ["In", "2c", "1/3", "2/3", 0.25], ["Bi", "6h", 0.0674, 0.6931, 0.25]], "relaxed_in": "r²SCAN+rVV10", "starting_structure": "a calculated one from the Alexandria database"}, "ground_state": {"method": "r²SCAN+rVV10", "program": "our DFT code", "energy_above_hull_meV_per_atom": 99, "magnetic_order": "none"}, "notes_on_the_results": {"notes": ["Part of In 5p lies far down, among the s bands, which pull its lower mark down to −10.2 eV, and can pull its centre too, which comes out at −2.96 eV, so neither is given as a value.", "The highest energy at which Ba 5p holds most of the states is −13.45 eV, and the next band begins 3.00 eV above that.", "The remaining notes are on the crystal's structure and ground state.", "The crystal lies 99 meV per atom above another structure of this formula, one built by analogy with a form of Ba₃InAs₃, in space group Pnma."]}, "run_times": {"this_property": ["Our DFT code, r²SCAN+rVV10 single point with density of states, 2 runs (14 atoms, 4×4×4 k-mesh, 392-point k-mesh for the density of states): 39 to 46 s each on 16 vCPUs (AMD EPYC).", "Of these, the runs added for the analysis of the shells (methods run: r²SCAN+rVV10) used 10 vCPU-minutes.", "Of these, the runs added for the analysis of the band edges (methods run: r²SCAN+rVV10) used 12 vCPU-minutes.", "A calculation may also rest on runs that weren't added for it."]}}